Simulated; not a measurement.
{"formula": "CaBi2ZrO6", "space_group": "R3", "property": "Bader charges", "method": {"name": "r²SCAN, with Bader's analysis of the density", "program": "our DFT code", "known_error": "In our tests on over 100 crystals, our DFT code's and VASP's mean charges of an element differed by 0.01 e in the median, and by about 0.3 e at most, in perchlorates, where our DFT code's match a calculation with all the electrons."}, "notes": ["A Bader charge is not an oxidation state: in a salt it's usually smaller, and in an alloy it also counts how the atoms share the space.", "Our own script averages the atoms' charges, and gives any maximum of the density on a bond between two like atoms of a non-metal or metalloid to those atoms.", "The values leave out spin–orbit coupling.", "The remaining notes are on the crystal's structure and ground state.", "With spin–orbit coupling a gap in r²SCAN is usually too narrow, so it needn't be nearer the real one than the gap without."], "values": {"mean_charges_e": {"Ca": 1.59, "Bi": 1.9, "Zr": 2.62, "O": -1.33}, "mean_basin_volumes_Å3": {"Ca": 11.7, "Bi": 19.7, "Zr": 10.6, "O": 14.9}}, "structure": {"cell": {"a": 5.932, "c": 14.879}, "sites": [["Ca", "3a", 0, 0, 0], ["Bi", "3a", 0, 0, 0.2172], ["Bi", "3a", 0, 0, 0.714], ["Zr", "3a", 0, 0, 0.5042], ["O", "9b", 0.0148, 0.4199, 0.7804], ["O", "9b", 0.0271, 0.7503, 0.6087]], "relaxed_in": "r²SCAN", "starting_structure": "a calculated one from the Alexandria database"}, "ground_state": {"method": "r²SCAN", "program": "our DFT code", "energy_above_hull_meV_per_atom": 46, "magnetic_order": "none"}, "notes_on_the_results": {"notes": ["The remaining notes are on the crystal's structure and ground state.", "Without spin–orbit coupling, a wide gap in r²SCAN of an oxide of Bi is typically within about 10% of the measured edge of absorption."]}, "run_times": {"this_property": ["Our DFT code, r²SCAN single point with Bader charges (10 atoms, 320 k-points): 17 s on 4 vCPUs (AMD EPYC)."]}}